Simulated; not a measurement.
{"formula": "K4MnNp3O12", "space_group": "Im-3m", "property": "orbital make-up of the electronic states", "method": {"name": "r²SCAN+U (U = 1.7 eV on Mn and 1 eV on Np), with Löwdin's projections of the states", "program": "dft", "known_error": "We haven't tested it with a U on an f shell, and without a U another choice of orbitals often changes a share by 10 to 60% of itself, and typically moves a centre by 0.1 eV, or by 0.3 for an early metal's d and 0.7 for a metal's p."}, "notes": ["The DFT code projects the states on free atoms' orbitals, made orthogonal by Löwdin's method, and our own script averages over energy, so counts and shares are approximate.", "A shell's centre is the mean energy of the middle 80% of its filled states, over all its element's atoms, and its marks are the means around their 10% and 90% points. Its count includes its share of the bonds, so a formally empty shell has one too.", "What a shell has below the lowest energy that is counted, as in the 2s bands of N, O and F, is left out, so its count can be short.", "Energies are from the valence-band top, and states are counted down to −12 eV, or −17 for K 3p. A shell may have gaps between its marks, so its centre is a mean and needn't be a level. Weight in a distant band can pull a mark far out, and the centre too.", "The U lowers the filled states of the shell that it acts on and raises the empty ones, so these figures depend on its size.", "In reality the 5f states of Np are much changed by spin–orbit coupling and by correlation, which are left out, so their figures are only a rough guide.", "The shares of the highest filled and the lowest empty state are means over any states that are degenerate with them. Those within 0.3 eV can differ, since a flatter band nearby can outweigh that state.", "The rest of the states lies in shells that aren't named, such as most elements' outer s, or in no orbital, as between the atoms. Most metals' empty p shells aren't projected on, so their neighbours' counts and shares take in part of that weight.", "The d shell of Np is wide enough to take in part of the neighbours' states, so its weight in the filled states can be too high.", "The remaining notes are on the crystal's structure and ground state.", "The ground state's moments on neptunium are the spins alone, without the orbital moments that spin–orbit coupling brings. The real moments on neptunium, and their order, may be quite different, or they may vanish.", "In our tests on oxides, the gap in r²SCAN with a U missed measured ones by 0.5 eV on average, and was about as often too wide as too narrow.", "With spin–orbit coupling a gap in r²SCAN+U is usually too narrow, so it needn't be nearer the real one than the gap without.", "r²SCAN+U can choose the wrong magnetic order, or give one to a crystal that really has none."], "caution": "The crystal's structure or ground state is in some doubt; see the notes after the results.", "values": {"filled_shells": {"K 3p": {"electrons_per_atom": 6.0, "centre_eV": -11.93, "lower_mark_eV": -12.0, "upper_mark_eV": -11.9}, "Mn 3d": {"electrons_per_atom": 5.1, "centre_eV": -2.18, "lower_mark_eV": -3.8, "upper_mark_eV": -0.3}, "Np 6d": {"electrons_per_atom": 1.7, "centre_eV": -3.4, "lower_mark_eV": -4.4, "upper_mark_eV": -2.1}, "Np 5f": {"electrons_per_atom": 3.6, "centre_eV": -1.64, "lower_mark_eV": -3.1, "upper_mark_eV": -0.5}, "O 2p": {"electrons_per_atom": 4.6, "centre_eV": -2.31, "lower_mark_eV": -4.0, "upper_mark_eV": -0.8}}, "shares_within_0.3_eV_of_the_valence_band_top_percent": {"O 2p": 38, "Mn 3d": 35, "Np 5f": 20, "Np 6d": 1, "the rest": 6}, "shares_within_0.3_eV_of_the_conduction_band_bottom_percent": {"Np 5f": 91, "O 2p": 6, "Np 6d": 1, "the rest": 2}, "shares_of_the_highest_filled_state_percent": {"O 2p": 40, "Np 5f": 30, "Mn 3d": 24, "Np 6d": 1, "the rest": 5}, "shares_of_the_lowest_empty_state_percent": {"Np 5f": 96, "O 2p": 1, "the rest": 2}}, "structure": {"cell": {"a": 8.429}, "sites": [["K", "8c", 0.25, 0.25, 0.25], ["Mn", "2a", 0, 0, 0], ["Np", "6b", 0, 0.5, 0.5], ["O", "12d", 0.25, 0, 0.5], ["O", "12e", 0.2671, 0, 0]], "relaxed_in": "r²SCAN+U (U = 1.7 eV on Mn and 1 eV on Np)", "starting_structure": "a calculated one from the Alexandria database"}, "ground_state": {"method": "r²SCAN+U", "program": "dft", "energy_above_hull_meV_per_atom": 13, "magnetic_order": "antiferromagnetic"}, "notes_on_the_results": {"notes": ["The highest energy at which K 3p holds most of the states is −11.81 eV, and the next band begins 6.90 eV above that.", "The remaining notes are on the crystal's structure and ground state.", "The electrons with a U may settle in several states, and this is the lowest that a search found in this cell.", "The ground state's band edges weren't searched for again with spin–orbit coupling, so its gap with that may be too wide."]}, "run_times": {"this_property": ["r²SCAN+U single point with density of states (40 atoms, 3×3×3 k-mesh, 7×7×7 k-mesh for the density of states, spin-polarised): 64 s on 16 vCPUs (Intel Xeon)."]}}